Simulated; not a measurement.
{"material": "amorphous Ge₄₉Si₈Te₂₉Se₁₄", "nominal_atomic_percent": {"Ge": 49.0, "Se": 14.0, "Si": 8.0, "Te": 29.0}, "how_its_cells_were_made": "A learned potential (a NEP) cooled 6 melts of about 100 atoms (starting temperature 1200 K) at 0.7 K/ps, under 0.3 GPa, and another, PET-MAD, annealed them. VASP, in r²SCAN+rVV10 without spin, then relaxed each glass's atoms and volume at 0 K. The melts were cooled under a load, which was chosen to bring six trial glasses near their measured densities. So fast a quench leaves more disorder than a real glass has, and the composition may really crystallise or unmix.", "cell": "Number 2 of 6. One cell's values scatter about the glass's.", "atoms_in_the_cell": {"Ge": 49, "Se": 14, "Si": 8, "Te": 29}, "structure": {"method": "A learned potential's quench, last relaxed in r²SCAN+rVV10 by our DFT code.", "cubic_cell_side_angstrom": 14.269, "positions_angstrom": {"Ge": [[5.07, 3.46, 1.51], [2.01, 11.63, 8.77], [5.98, 9.09, 8.49], [7.82, 0.26, 5.33], [6.84, 10.09, 0.88], [4.25, 9.78, 5.31], [0.3, 14.26, 9.42], [9.03, 1.95, 9.22], [7.41, 2.45, 12.54], [11.13, 8.57, 3.13], [8.78, 4.42, 8.87], [11.43, 0.78, 1.88], [13.55, 9.7, 0.72], [6.59, 11.93, 2.61], [1.39, 9.71, 13.65], [10.37, 1.78, 3.97], [9.67, 9.45, 9.42], [6.86, 4.75, 7.4], [2.67, 1.87, 4.14], [4.9, 1.67, 3.18], [6.17, 7.12, 6.93], [14.07, 3.98, 10.99], [2.68, 12.7, 3.12], [3.06, 4.87, 1.83], [3.49, 14.13, 10.86], [13.66, 12.83, 11.36], [7.52, 4.94, 12.41], [13.69, 3.94, 4.64], [13.28, 2.16, 9.36], [10.13, 12.91, 1.54], [2.66, 5.52, 4.29], [0.18, 9.61, 5.22], [13.62, 0.44, 2.74], [4.1, 7.32, 5.53], [6.39, 2.22, 5.06], [5.19, 2.22, 13.64], [7.46, 4.08, 2.07], [5.04, 5.61, 12.78], [4.86, 13.66, 2.27], [6.95, 8.06, 10.49], [3.77, 10.07, 7.73], [13.06, 3.53, 7.18], [10.34, 8.67, 13.31], [2.25, 10.47, 4.12], [8.67, 6.23, 10.56], [11.0, 7.16, 10.98], [8.6, 12.99, 3.51], [0.61, 2.46, 3.0], [11.54, 4.51, 0.2]], "Se": [[0.35, 6.16, 4.51], [8.04, 1.7, 1.79], [6.05, 8.22, 2.42], [8.81, 13.32, 13.79], [2.6, 3.6, 5.81], [2.01, 14.01, 5.04], [7.24, 1.12, 10.58], [3.3, 11.6, 11.09], [11.29, 11.31, 9.58], [2.58, 14.14, 8.47], [11.2, 1.85, 13.97], [12.06, 8.42, 7.24], [9.85, 11.43, 4.97], [2.1, 8.49, 2.69]], "Si": [[4.02, 8.44, 1.44], [1.06, 11.03, 11.61], [11.94, 6.66, 8.73], [8.05, 10.29, 5.76], [6.1, 11.12, 4.77], [8.92, 1.31, 14.0], [12.92, 10.15, 8.52], [3.5, 6.54, 0.19]], "Te": [[10.73, 5.01, 7.11], [1.45, 7.11, 13.09], [1.09, 0.59, 12.01], [13.9, 11.72, 6.81], [0.81, 13.08, 1.33], [4.54, 7.58, 11.18], [4.62, 13.98, 13.92], [9.53, 0.24, 7.31], [12.09, 10.72, 13.06], [14.27, 5.5, 8.68], [11.37, 4.32, 3.45], [11.43, 4.55, 11.57], [12.44, 0.37, 5.09], [11.17, 0.93, 10.34], [0.9, 3.77, 0.83], [3.79, 10.52, 0.08], [3.81, 3.5, 11.81], [12.83, 10.72, 3.07], [7.76, 11.04, 8.19], [9.51, 10.07, 1.4], [8.89, 5.6, 0.32], [5.62, 13.19, 6.16], [12.63, 7.3, 1.23], [5.56, 2.53, 7.53], [7.5, 4.58, 4.81], [2.33, 7.9, 7.41], [0.37, 9.08, 10.09], [8.43, 7.82, 5.67], [8.3, 9.97, 11.77]]}}, "density": {"method": "The volume that VASP's r²SCAN+rVV10 gave after the learned potential's quench.", "known_error": "It was about 4% under the measured density in 32 chalcogenide glasses and films.", "g_per_cm3": 4.91}, "thermal_conductivity": {"method": "Calculated by the harmonic theory of Allen and Feldman, in r²SCAN+rVV10 without spin, by our plane-wave PAW DFT code. That relaxed the cell's atoms again at its volume, to 0.003 eV/Å, and found its force constants by perturbation theory, at 300 eV and Γ. They were interpolated to 4×4×4 wavevectors. The long-ranged forces of the Born charges are left out in this cell, where the filled and empty levels at that k-point, which may be a defect's, lie within 0.5 eV, and the levels there are smeared by 0.05 eV. A mode's diffusivity sums its couplings to the others by the heat flux, and we gave that sum's delta function a Gaussian's standard deviation of 0.42 meV, which is four spacings of the lower half of the modes. The modes have Bose–Einstein statistics, and the structure is frozen at every temperature. Anharmonicity, the long free paths of sound waves, any electrons' heat and a film's interfaces are left out.", "known_error": "It usually reads low, and it failed its check on changes. For about 35 chalcogenide glasses and films at room temperature, it gave a median of about 0.75 of the measured value, and 0.6 to 1.15 for eight in ten. Most bulk selenides read about 0.7, as did Ge₂Sb₂Te₅, the best-measured film, while one laboratory's films and two Te-rich glasses mostly read high. It followed the changes among bulk Ge–Ga–Se glasses, but among like tellurides it did worse than assuming none. Other temperatures are unchecked, and many such glasses soften or crystallise below 600 K.", "at_300_k_w_per_m_k": 0.167, "along_x_y_and_z_at_300_k_w_per_m_k": [0.173, 0.17, 0.159], "by_temperature_w_per_m_k": {"100 K": 0.151, "150 K": 0.16, "200 K": 0.164, "250 K": 0.166, "300 K": 0.167, "400 K": 0.168, "500 K": 0.169, "600 K": 0.169}}, "run_times": ["r²SCAN+rVV10 relaxation, perturbation theory and Allen–Feldman sums in our DFT code (100 atoms): 1,007 s on 16 vCPUs (AMD EPYC)."]}